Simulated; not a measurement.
{"formula": "Li2W2O7", "space_group": "P-1", "property": "refractive index and optical absorption", "method": {"name": "r²SCAN by independent particles, moved to HSE06's gap, without excitons, local fields, phonons or spin–orbit coupling", "program": "dft", "known_error": "In our tests on 54 crystals with direct gaps over 1.2 eV, it missed the refractive index measured below the gap by 3% on average, while Abbe numbers were about a quarter too high, and absorption near the edge was often only half the measured."}, "notes": ["If p, d or f levels of W form a band edge, spin–orbit coupling mixes them, which can brighten a weak or forbidden transition, though not one that parity forbids, and can shrink the spread between polarisations.", "The onsets share the error of HSE06's gap. In our tests on 35 oxides of early transition metals to which it gave over 4 eV, HSE06's gap was always wider than the measured one, mostly an edge of absorption, by 1.0 eV on average.", "Coordinates of k are in the reciprocal axes of the conventional cell.", "The remaining notes are on the crystal's structure and ground state.", "In a wide-gap oxide of Ti, V, Nb, Ta, Mo or W, the gap in r²SCAN is typically 0 to 15% below the measured edge of absorption, by our tests."], "caution": "The crystal's structure or ground state is in some doubt; see the notes after the results.", "structure": {"cell": {"a": 5.06, "b": 7.049, "c": 8.33, "alpha": 69.66, "beta": 77.44, "gamma": 84.82}, "sites": [["Li", "2i", 0.3093, 0.2394, 0.4046], ["Li", "2i", 0.1409, 0.5024, 0.7666], ["W", "2i", 0.1873, 0.9507, 0.8354], ["W", "2i", 0.3017, 0.7466, 0.3221], ["O", "2i", 0.0497, 0.1063, 0.6323], ["O", "2i", 0.0799, 0.7118, 0.8679], ["O", "2i", 0.1801, 0.9144, 0.0749], ["O", "2i", 0.1789, 0.5217, 0.3201], ["O", "2i", 0.3553, 0.6868, 0.5362], ["O", "2i", 0.3529, 0.2522, 0.7999], ["O", "2i", 0.4607, 0.0623, 0.266]], "relaxed_in": "r²SCAN", "starting_structure": "a calculated one from the Materials Project"}, "values": {"refractive_index_at_long_wavelengths": 1.98, "electronic_permittivity": 3.93, "refractive_index_at_589_nm": 2.03, "refractive_index_at_589_nm_by_polarisation": {"at 39° from b": 1.96, "at 10° from c": 2.05, "at 37° from a": 2.07}, "birefringence_at_long_wavelengths": 0.107, "birefringence_at_589_nm": 0.115, "abbe_number": 30, "onset_of_direct_absorption_at_1_per_μm_eV": 5.24, "onset_above_band_gap_eV": 0.1, "onset_of_direct_absorption_at_10_per_μm_eV": 5.44, "direct_absorption_at_589_nm_per_μm": 0, "efficiency_of_an_ideal_solar_cell_0.5_μm_thick_by_direct_absorption_percent": 0.0}, "ground_state": {"method": "r²SCAN", "program": "dft", "energy_above_hull_meV_per_atom": 0, "magnetic_order": "none"}, "notes_on_the_results": {"notes": ["Every transition is moved up by 1.08 eV, which makes the least direct gap 5.20 eV, as in HSE06. The band gap in HSE06 is 5.13 eV, and without phonons nothing is absorbed between the two.", "The transition across r²SCAN's least direct gap, at a point near k = (0.44, 0.33, 0.2), is weak: its Kane energy 2|p|²/m is 0.02 eV, as a mean over polarisations. The first transition at that point whose mean Kane energy is 1 eV or more lies 1.18 eV higher.", "Some polarisation reaches 1 per μm at 5.21 eV, and at 5.39 eV all of them do, a spread of 0.18 eV. The first polarisation lies at 27° from b and the last nearly perpendicular to the ac plane, 42° apart.", "Up to 12 eV, the mean ε₂, smoothed by 0.1 eV, has peaks of 7.2 at 6.9 eV and 5.2 at 10.9 eV.", "The remaining notes are on the crystal's structure and ground state.", "The crystal's relaxation moved far from the starting structure."]}, "run_times": {"this_property": ["HSE06 single point with band energies (22 atoms, 24 k-points, bands at 6 k-points): 22 s on 16 vCPUs (AMD EPYC).", "r²SCAN single point with independent-particle optics (22 atoms, 60 k-points, 30-point k-mesh for the optics, 157 bands, k·p interpolation between the k-points): 31 s on 16 vCPUs (AMD EPYC).", "r²SCAN single point with independent-particle optics (22 atoms, 60 k-points, 1 k-point for the optics, 57 empty bands): 15 s on 16 vCPUs (Intel Xeon).", "Together these used 18 vCPU-minutes."]}}